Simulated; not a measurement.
{"material": "amorphous Si₆₉Ba₂₅Al₆ oxide", "family": "silicate glasses and oxynitrides", "design": {"base": "Si", "second": "Ba", "second_percent": 25, "third": "Al", "third_percent": 6, "fourth": null, "fourth_percent": 0, "nitrogen": 0}, "nominal_atomic_percent": {"Al": 2.21, "Ba": 9.19, "O": 63.24, "Si": 25.37}, "method": "The learned potential PET-MAD-S 1.6 cooled 6 melts of about 98 atoms (starting temperature 4000 to 4400 K) at 87 to 97 K/ps, with its pressure corrected to DFT's, to 45% of their starting temperature, and then to 300 K in a few ps. r²SCAN+rVV10 then relaxed each glass's atoms and volume at 0 K. Springs kept the hot anions from pairing. So fast a quench leaves more disorder than a real glass has, and the composition may really crystallise or unmix. VASP then calculated the cells in r²SCAN+rVV10 at one k-point, without spin. A cell counts as relaxed if no force is over 0.15 eV/Å. A learned potential proposes how the ions follow a strain or a field, and directions in which it slides are pinned. That can leave one cell's modulus a fifth too high. The moduli are Voigt's averages, an upper bound. Neighbours are counted within 1.32 times the cation's usual distance to its three nearest anions, and their means are over the cations. The mean bond length averages each kind of bond's median. The formation energy is from the elements' crystals and molecules, whose runs had their own cutoff and k-meshes, with no correction. The electrons' responses are plain r²SCAN's. The spectrum is of independent electrons on a finer mesh, with the empty bands raised by HSE06's shift. Tauc's line is fitted where α is 30,000 to 200,000 per cm, and no gap is given where it ends well below the cells' lowest transitions. The index is at 633 nm, from ε∞ in a finite field, with that spectrum's dispersion.", "check_against_measurements": {"summary": "Against measurements on dense films and bulk glasses of oxides and oxynitrides, this method's mean error, and its root-mean-square error in a change, were: density 1% low and 5% (45 cases); Young's modulus 18% low and 21% (29 cases); index 1% high and 3% (34 cases); dielectric constant κ 3% low and 37% (76 cases); Tauc gap 13% low and 23% (31 cases, and 1 with no value). Over amorphous materials of all sorts, they were 1% high and 2% for 50 bond lengths, and 1% high and 13% for 53 coordination numbers. No formation energy or thermal conductivity was compared.", "properties": {"density": {"bar": "met", "least_change_taken_as_resolved": "12%"}, "Young's modulus": {"bar": "missed, with an error in a change of 21% (23% among films), against a bar of 11% and 64% for predicting no change", "least_change_taken_as_resolved": "26%"}, "refractive index": {"bar": "missed, with an error in a change of 4.1% among films, against a bar of 3.5% and 19% for predicting no change", "least_change_taken_as_resolved": "7%"}, "dielectric constant κ": {"bar": "missed, with an error in a change of 37% (45% among films), against a bar of 15% and 90% for predicting no change", "least_change_taken_as_resolved": "57%"}, "Tauc gap": {"bar": "missed, with an error in a change of 23%, against a bar of 9% and 39% for predicting no change", "least_change_taken_as_resolved": "26%"}, "mean bond length": {"bar": "missed, with an error in a change of 2.7% among films, against a bar of 2% and 22% for predicting no change", "least_change_taken_as_resolved": "4%"}, "mean coordination number": {"bar": "missed, with an error in a change of 13% (15% among films), against a bar of 10% and 69% for predicting no change", "least_change_taken_as_resolved": "17%"}}}, "density_g_per_cm3": {"mean": 3.192, "standard_error": 0.038, "cells": 6}, "youngs_modulus_gpa": {"mean": 53.192, "standard_error": 2.757, "cells": 6}, "refractive_index": {"mean": 1.569, "standard_error": 0.006, "cells": 4}, "static_dielectric_constant": {"mean": 7.159, "standard_error": 0.167, "cells": 4}, "tauc_gap_ev": {"mean": 6.26, "standard_error": 0.092, "cells": 4}, "mean_coordination": {"mean": 4.792, "standard_error": 0.021, "cells": 6}, "mean_bond_length_angstrom": {"mean": 2.083, "standard_error": 0.006, "cells": 6}, "formation_energy_ev_per_atom": {"mean": -3.1, "standard_error": 0.006, "cells": 6}, "reuss_lower_bound_on_youngs_modulus_gpa": 47.604, "neighbours": {"Al": {"O": {"number": 4.0, "median_distance_angstrom": 1.75}}, "Ba": {"O": {"number": 7.148, "median_distance_angstrom": 2.831}}, "O": {"Al": {"number": 0.129, "median_distance_angstrom": 1.75}, "Ba": {"number": 1.038, "median_distance_angstrom": 2.831}, "Si": {"number": 1.616, "median_distance_angstrom": 1.629}}, "Si": {"O": {"number": 4.007, "median_distance_angstrom": 1.629}}}, "spectrum": {"note": "Near and below the gap it includes the defect states that so fast a quench leaves.", "photon_energy_ev": [5.3, 5.8, 6.3, 6.8, 7.3, 7.8, 8.3, 8.8, 9.3], "epsilon_2": [0.001, 0.009, 0.039, 0.099, 0.24, 0.452, 0.762, 1.153, 1.48]}, "notes_on_the_results": {"remarks": ["HSE06's highest filled and lowest empty levels at Γ, which may be a defect's, lie 5.29, 5.42, 5.35, 5.70 eV apart in the cells. It puts the six levels on each side of the gap 1.07 eV further apart, on average, than r²SCAN does.", "Tauc's line is fitted to the cells' mean r²SCAN spectrum of independent electrons, raised by that much, where α is 30,000 to 200,000 cm⁻¹. α first reaches 10,000 cm⁻¹ at 6.45 eV and 100,000 cm⁻¹ at 7.85 eV.", "The cells' own indices are 1.587, 1.565, 1.558, 1.564, and those cells' mean density is 3.218 g/cm³."]}, "run_times": ["melt and quench on the learned potential PET-MAD-S 1.6 (with VASP's single points, to correct its pressure), 6 runs (98 atoms): 7,192 to 8,892 s each on 4 vCPUs (AMD EPYC).", "r²SCAN+rVV10 relaxation in VASP, 6 runs (98 atoms): 492 to 1,660 s each on 16 vCPUs (AMD EPYC, Intel Xeon).", "r²SCAN response to a field in VASP, 4 runs (98 atoms): 701 to 2,454 s each on 16 vCPUs (AMD EPYC, Intel Xeon).", "r²SCAN+rVV10 force constants in VASP, 4 runs (98 atoms): 549 to 1,303 s each on 16 vCPUs (AMD EPYC).", "r²SCAN+rVV10 elastic constants in VASP, 6 runs (98 atoms): 777 to 2,024 s each on 16 vCPUs (AMD EPYC, Intel Xeon).", "HSE06 levels in VASP, 4 runs (98 atoms): 221 to 315 s each on 16 vCPUs (AMD EPYC).", "r²SCAN optical spectrum in VASP, 4 runs (98 atoms): 522 to 924 s each on 16 vCPUs (AMD EPYC, Intel Xeon)."]}